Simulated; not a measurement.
{"property": "energy of a planar fault", "host": "Zr", "host_structure": "hcp", "fault": "I1 stacking fault on (0 0 0 1)", "condition": "−3% of normal strain", "series": ["The I1 stacking fault on (0 0 0 1) in hcp Zr, by normal strain"], "definition": "The energy is the excess over the perfect crystal, for each unit of the fault's area. The strain lies along the normal, with the plane's lattice held. Every functional's energy is at r²SCAN's constant normal stress, and counts the work done against that, which is most of the strain's effect, so their agreement on it says little.", "method": "r²SCAN, with plane waves and PAW, in a periodic cell of 11 atoms with no vacuum, and one fault in its 28 Å. The stacking defines the structure, so none was searched for. The atoms and the cell relaxed along the normal, keeping the threefold symmetry. The plane waves faded out smoothly about a cutoff of 300 eV, with Gaussian smearing of 0.2 eV, and energies are taken to zero width. It was relaxed on 19×19×3 (generalised) k-points, and its energy is on 34×34×4 (generalised). The DFT code's search for lower electronic states ran on each final structure, and included magnetic ones. PBEsol, RPBE and LDA repeated it as single points on r²SCAN's structures, at 300, 300 and 300 eV. The structures were scaled by 0.986 for PBEsol, 1.007 for RPBE and 0.976 for LDA, which brings the pure host to that functional's own volume. There is no spin–orbit coupling, and no vibration or temperature. Neighbours are listed out to 3.89 Å, or to 1.22 times the nearest one's distance if that is more.", "known_errors": "Against measured intrinsic faults in eight fcc metals, three of them from compilations, the median error was 7% (11 mJ/m²) in r²SCAN, 9% in PBEsol and 21% in RPBE. Other stackings weren't checked, nor any hcp metal but Co. Cells half as long again moved 14 faults' energies by 1.2 mJ/m² (0.5%) on average, and at most by 9 (2.5%). A metal's expansion is an estimate, corrected by the finer mesh's stress and a guessed stiffness, and can differ by 0.05 Å from its relaxed structure's. The effect of strain or of carriers hasn't been checked against measurements.", "fault_energy_mJ_per_m2": {"r2SCAN": 191, "PBEsol": 164, "RPBE": 164, "LDA": 153}, "agreement": "The methods agree on the sign. They span 38, or 23% of their mean size.", "at_the_fault_r2SCAN": {"energy_for_each_cell_of_the_plane_meV": 108.8, "area_of_that_cell_ang2": 9.12, "on_the_coarser_mesh_mJ_per_m2": 191, "expansion_along_the_normal_ang": 0.03, "layers_by_cubic_or_hexagonal_stacking": "hhhhhchhhhh", "nearest_inequivalent_atoms": [{"element": "Zr", "height_ang": -5.02, "stacking": "hexagonal", "neighbours_ang": "3 Zr at 3.118, 3 Zr at 3.135, 6 Zr at 3.245"}, {"element": "Zr", "height_ang": -2.51, "stacking": "hexagonal", "neighbours_ang": "3 Zr at 3.129, 3 Zr at 3.135, 6 Zr at 3.245"}, {"element": "Zr", "height_ang": 0.0, "stacking": "cubic", "neighbours_ang": "6 Zr at 3.129, 6 Zr at 3.245"}]}, "perfect_crystal_r2SCAN": {"space_group": "P6_3/mmc (194)", "unstrained_cell_to_which_the_indices_refer": {"a_ang": 3.245, "b_ang": 3.245, "c_ang": 5.155, "alpha": 90.0, "beta": 90.0, "gamma": 120.0}, "bulk_modulus_at_fixed_shape_and_sites_GPa": 95, "stress_xx_yy_zz_GPa_tension_positive": [-2.0, -2.0, -5.5], "atoms": [{"element": "Zr", "neighbours_ang": "6 Zr at 3.124, 6 Zr at 3.245"}]}, "structure_r2SCAN": {"space_group": "R-3m (166)", "cell_ang": [[3.245, 0.0, 0.0], [1.622, 2.81, 0.0], [-1.622, 0.937, 27.532]], "atoms_ang": ["Zr 0.000 0.000 -0.015", "Zr 1.622 0.937 2.486", "Zr 1.622 2.810 4.988", "Zr 1.622 0.937 7.482", "Zr 1.622 2.810 9.996", "Zr 1.622 0.937 12.501", "Zr 0.000 1.873 15.007", "Zr 1.622 0.937 17.521", "Zr 0.000 1.873 20.014", "Zr 1.622 0.937 22.517", "Zr 0.000 1.873 25.018"]}, "run_times": ["r²SCAN relaxation of the perfect crystal, in the DFT code (2 atoms): 15 s on 8 vCPUs (AMD EPYC).", "r²SCAN relaxation of a fault, with single points of it and of the perfect crystal, in the DFT code (11 atoms): 290 s on 16 vCPUs (AMD EPYC 9755).", "PBEsol search for the perfect crystal's volume, in the DFT code (2 atoms): 27 s on 8 vCPUs (Intel Xeon).", "PBEsol single points on r²SCAN's structures, in the DFT code (11 atoms): 107 s on 16 vCPUs (Intel Xeon 6975P-C).", "RPBE search for the perfect crystal's volume, in the DFT code (2 atoms): 25 s on 8 vCPUs (Intel Xeon).", "RPBE single points on r²SCAN's structures, in the DFT code (11 atoms): 157 s on 16 vCPUs (Intel Xeon Platinum 8375C).", "LDA search for the perfect crystal's volume, in the DFT code (2 atoms): 25 s on 8 vCPUs (Intel Xeon).", "LDA single points on r²SCAN's structures, in the DFT code (11 atoms): 111 s on 16 vCPUs (Intel Xeon Platinum 8488C)."]}